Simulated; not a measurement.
{"formula": "Li3AgSe2", "space_group": "Ibam", "property": "orbital make-up of the electronic states", "method": {"name": "r²SCAN, with Löwdin's projections of the states", "program": "our DFT code", "known_error": "In our tests on 61 crystals, our DFT code and VASP agreed within 0.05 eV on a centre and 1 point on a share nine times in ten, but another choice of orbitals often changes a share by 10 to 60% of itself, and typically moves a centre by 0.1 eV, or by 0.3 for an early metal's d and 0.7 for a metal's p."}, "notes": ["Our DFT code projects the states on free atoms' orbitals, made orthogonal by Löwdin's method, and our own script averages over energy, so counts and shares are approximate.", "A shell's centre is the mean energy of the middle 80% of its filled states, over all its element's atoms, and its marks are the means around their 10% and 90% points. Its count includes its share of the bonds, so a formally empty shell has one too.", "Energies are from the valence-band top, and states are counted down to −12 eV, or −17 for Se 4p. A shell may have gaps between its marks, so its centre is a mean and needn't be a level. Weight in a distant band can pull a mark far out, and the centre too.", "The shares of the highest filled and the lowest empty state are means over any states that are degenerate with them. Those within 0.3 eV can differ, since a flatter band nearby can outweigh that state.", "These states are calculated without spin–orbit coupling, which would split Se 4p.", "The remaining notes are on the crystal's structure and ground state.", "r²SCAN puts Cu's and Ag's filled d levels too high, so such a compound's gap is typically 0.6 to 1.1 eV too narrow, and can close."], "caution": "Some of these results are doubtful; see the notes after them.", "values": {"filled_shells": {"Ag 4d": {"electrons_per_atom": 9.8, "centre_eV": -3.47, "lower_mark_eV": -4.3, "upper_mark_eV": -2.0}, "Se 4p": {"electrons_per_atom": 5.2, "centre_eV": -1.75, "lower_mark_eV": -3.8, "upper_mark_eV": -0.5}}, "shares_within_0.3_eV_of_the_valence_band_top_percent": {"Se 4p": 69, "Ag 4d": 22, "the rest": 10}, "shares_within_0.3_eV_of_the_conduction_band_bottom_percent": {"Se 4p": 8, "Ag 4d": 2, "the rest": 90}, "shares_of_the_highest_filled_state_percent": {"Se 4p": 58, "Ag 4d": 30, "the rest": 12}, "shares_of_the_lowest_empty_state_percent": {"Se 4p": 5, "Ag 4d": 2, "the rest": 93}}, "structure": {"cell": {"a": 6.165, "b": 12.195, "c": 6.303}, "sites": [["Li", "4a", 0, 0, 0.25], ["Li", "8g", 0, 0.2679, 0.25], ["Ag", "4d", 0.5, 0, 0], ["Se", "8j", 0.2107, 0.1397, 0]], "relaxed_in": "r²SCAN", "starting_structure": "a calculated one, made by putting other elements into a structure from the Materials Project or the Crystallography Open Database and relaxing it with the learned potential PET-OMat"}, "ground_state": {"method": "r²SCAN", "program": "our DFT code", "energy_above_hull_meV_per_atom": 18, "magnetic_order": "none"}, "notes_on_the_results": {"notes": ["The rest of the states lies in shells that aren't named, such as most elements' outer s, or in no orbital, as between the atoms. At the conduction-band bottom it is so large that the named shells are a poor description. Most metals' empty p shells aren't projected on, so their neighbours' counts and shares take in part of that weight."]}, "run_times": {"this_property": ["Our DFT code, r²SCAN single point with density of states (12 atoms, 5×5×5 k-mesh, 10×10×10 k-mesh for the density of states): 38 s on 16 vCPUs (Intel Xeon)."]}}